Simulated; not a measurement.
{"formula": "BiAuOS", "space_group": "P2_1", "property": "electric field gradients and quadrupole couplings", "method": {"name": "r²SCAN", "program": "dft", "known_error": "These runs use's own PAW data, which differ from the ground state's."}, "notes": ["Spin–orbit coupling is left out, which can move the gradients at and beside Bi and Au. In our tests it moved some heavy elements' by next to nothing, and Bi's in Bi₂Se₃ by over half.", "The remaining notes are on the crystal's structure and ground state.", "Without spin–orbit coupling, the gap in r²SCAN of a compound of Pb, Bi or Po can be far wider than the real one, as it is in PbTe and Bi₂Te₃.", "With spin–orbit coupling a gap in r²SCAN is usually too narrow, so it needn't be nearer the real one than the gap without."], "values": {"sites": {"Bi1": {"Vzz_1e21_V_per_m2": -24.3, "asymmetry": 0.15, "Vzz_axis": "at 38° to its shortest bond (to O)", "isotope": "209Bi", "quadrupole_coupling_size_MHz": 248, "highest_NQR_line_MHz": 41.3}, "Bi2": {"Vzz_1e21_V_per_m2": -19.8, "asymmetry": 0.63, "Vzz_axis": "at 36° to its shortest bond (to O)", "isotope": "209Bi", "quadrupole_coupling_size_MHz": 202, "highest_NQR_line_MHz": 32.6}, "Au1": {"Vzz_1e21_V_per_m2": -44.5, "asymmetry": 0.08, "isotope": "197Au", "quadrupole_coupling_size_MHz": 589, "highest_NQR_line_MHz": 295}, "Au2": {"Vzz_1e21_V_per_m2": -48.3, "asymmetry": 0.2, "isotope": "197Au", "quadrupole_coupling_size_MHz": 639, "highest_NQR_line_MHz": 322}, "O1": {"Vzz_1e21_V_per_m2": -2.03, "asymmetry": 0.48, "isotope": "17O", "quadrupole_coupling_size_MHz": 1.25, "highest_NQR_line_MHz": 0.361}, "O2": {"Vzz_1e21_V_per_m2": -4.0, "asymmetry": 0.72, "isotope": "17O", "quadrupole_coupling_size_MHz": 2.48, "highest_NQR_line_MHz": 0.686}, "S1": {"Vzz_1e21_V_per_m2": -9.09, "asymmetry": 0.6, "isotope": "33S", "quadrupole_coupling_size_MHz": 15.3, "highest_NQR_line_MHz": 8.07}, "S2": {"Vzz_1e21_V_per_m2": -8.71, "asymmetry": 0.28, "isotope": "33S", "quadrupole_coupling_size_MHz": 14.6, "highest_NQR_line_MHz": 7.4}}}, "structure": {"cell": {"a": 5.721, "b": 5.684, "c": 10.705, "beta": 98.58}, "sites": [["Bi", "2a", -0.0035, 0, 0.1239], ["Bi", "2a", 0.4664, 0.9982, 0.8902], ["Au", "2a", 0.144, 0.4377, 0.487], ["Au", "2a", 0.4064, 0.188, 0.3117], ["O", "2a", 0.2549, 0.2487, 0.9977], ["O", "2a", 0.2603, 0.7321, 0.9916], ["S", "2a", 0.0808, 0.4593, 0.2682], ["S", "2a", 0.3071, 0.4095, 0.6967]], "relaxed_in": "r²SCAN", "starting_structure": "a calculated one from the Open Quantum Materials Database"}, "ground_state": {"method": "r²SCAN", "program": "dft", "energy_above_hull_meV_per_atom": 83, "magnetic_order": "none"}, "notes_on_the_results": {"notes": ["The gradients are for atoms at rest. Vzz is the tensor's principal value of largest size. A coupling is the size of eQVzz/h, for the isotope's tabulated quadrupole moment Q (Stone, IAEA, INDC(NDS)-0833, 2021, and for Bi arXiv:2503.19488). A site's number counts its element's sites in the structure's order.", "By Löwdin's projections in the DFT code, Bi1's p orbital along the axis of Vzz holds 0.65 electrons, and the two across it 0.60 each on average; Bi2's p orbital along the axis of Vzz holds 0.67 electrons, and the two across it 0.56 each on average. These counts move charge from anions to cations, so they compare only between sites with like neighbours, and to about 0.03 electron. In our tests an imbalance of under 0.2 electron followed the gradient poorly.", "The gradient at Au1 and Au2 is less sure than the known error says. Those of linear gold(I) were 11 to 38% too small, and those of square-planar gold(III) up to 1.9 mm/s off, most of all where the measured one is near zero."]}, "run_times": {"this_property": ["r²SCAN single point with electric field gradients (16 atoms, 120 k-points): 50 s on 4 vCPUs (Intel Xeon).", "r²SCAN single point (16 atoms, 120 k-points): 19 s on 16 vCPUs (AMD EPYC).", "Together these used 8.4 vCPU-minutes."]}}